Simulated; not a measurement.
{"formula": "BaNiZn4", "space_group": "Immm", "property": "optical response and colour of a metal", "method": {"name": "r²SCAN", "program": "dft", "known_error": "In our tests on 21 metals, its reflectance near 633 nm missed the measured one by 4 percentage points in the median, but by 19 to 28 in copper, TiN and AuAl₂, and in an earlier test by 38 in VN."}, "notes": ["The spectrum is that of independent particles, without local fields or spin–orbit coupling. The free electrons' damping isn't calculated, but taken as 0.1 eV. The transitions between bands are smeared by 0.1 eV, and their lifetimes, which would smooth peaks and dips, are left out.", "A reflectance is a flat surface's at normal incidence, and the colour is that of its mirror reflection in daylight. They and ε are means over polarisations. The film is free-standing and has that mean ε, and the sunlight is AM1.5G. The sphere is far smaller than the wavelength, and a value for a range is a mean over photon energy.", "The lowest plasmon is taken as the first energy at which ε₁ rises through zero with an ε₂ under 2, or under 5 if that zero is sharp. The strongest peak of energy loss can lie far higher. Over 8 eV ε₁ often grazes zero, so the plasmon can be many eV wide, and another zero could have counted. Its energy hasn't been tested against measurement."], "structure": {"cell": {"a": 4.914, "b": 6.341, "c": 16.052}, "sites": [["Ba", "4i", 0, 0, 0.281], ["Ni", "4e", 0.2337, 0, 0], ["Zn", "4h", 0, 0.187, 0.5], ["Zn", "4j", 0.5, 0, 0.126], ["Zn", "8l", 0, 0.2862, 0.083]], "relaxed_in": "r²SCAN", "starting_structure": "a calculated one from the Alexandria database"}, "values": {"unscreened_plasma_energy_of_free_electrons_eV": 3.17, "least_unscreened_plasma_energy_over_polarisations_eV": 2.47, "polarisation_of_plasmon_and_onset": "along b", "lowest_plasmon_eV": 9.79, "interband_onset_eV": null, "reflectance_percent": {"450 nm": 52, "550 nm": 56, "633 nm": 60, "650 nm": 60}, "permittivity_at_633_nm": {"ε1": -6.2, "ε2": 15}, "interband_ε2": {"0.5 eV": 87, "0.75 eV": 53, "1 eV": 34, "1.25 eV": 29, "1.5 eV": 24, "2 eV": 15, "3 eV": 9.7, "5 eV": 4.2}, "plasmonic_quality_−ε1/ε2_at_633_nm": 0.41, "colour_CIELAB": {"L*": 80, "a*": 2, "b*": 4, "C*": 5}, "sunlight_absorbed_by_an_opaque_piece_percent": 37, "daylight_through_a_10_nm_film_percent": 30, "width_of_hyperbolic_range_eV": 0.0, "absorption_of_a_small_sphere_in_water_um2_per_um3": {"400 to 700 nm": 21, "700 to 1350 nm": 4.9}, "mean_interband_ε2_from_800_to_2500_nm": 42}, "ground_state": {"method": "r²SCAN", "program": "dft", "energy_above_hull_meV_per_atom": 115, "magnetic_order": "none"}, "notes_on_the_results": {"notes": ["The free electrons' plasma energy is 3.17 eV (3.3 along a, 3.6 along b and 2.5 along c). The plasmon is given for light polarised along b, where the crystal conducts best. With the transitions between bands, the lowest plasmon lies at 9.79 eV, where that polarisation's ε₁ rises through zero and ε₂, with the free electrons' part, is 0.94.", "For light polarised along b, the ε₂ of the transitions between bands is already over 1 at 0.3 eV, the lowest energy that is looked at, so no onset is given. A clear window, in which it stays under 1 just above the plasmon, is looked for only where the plasmon lies under 5 eV.", "At 633 nm, by axis, ε is −0.34 + 17i along a, −8.5 + 13i along b and −9.7 + 16i along c. Depending on the polarisation, it reflects 51% along a, 63% along b and 65% along c, a contrast of 13 points by the unrounded values.", "The absorption of a small sphere of it in water has no strong, clear peak between 0.5 and 5 eV, but rises to 123 μm² per μm³ by 5 eV. The sphere's plasmon needs ε₁ near −3.5 and a small ε₂.", "From 3.01 eV to 3.44 eV, ε₁ is negative for one polarisation and positive for another, and that is the widest of several such stretches. But to count as hyperbolic it has to be larger in size than ε₂ in both, and no such range is 0.05 eV wide. Within that stretch it comes nearest at 3.20 eV, where ε is −5.2 + 11i along a, −6.4 + 8.5i along b and 2.0 + 9.1i along c."]}, "run_times": {"this_property": ["r²SCAN single point with independent-particle optics (12 atoms, 240 k-points, 120-point k-mesh for the optics, 169 bands, k·p interpolation between the k-points): 1.9 min on 4 vCPUs (AMD EPYC)."]}}